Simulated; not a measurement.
{"formula": "Li2Mg3PaSe6", "space_group": "C2/m", "property": "Bader charges", "method": {"name": "r²SCAN, with Bader's analysis of the density", "program": "our DFT code", "known_error": "In our tests on over 100 crystals, our DFT code's and VASP's mean charges of an element differed by 0.01 e in the median, and by about 0.3 e at most, in perchlorates, where our DFT code's match a calculation with all the electrons."}, "notes": ["A Bader charge is not an oxidation state: in a salt it's usually smaller, and in an alloy it also counts how the atoms share the space.", "Our own script averages the atoms' charges, and gives any maximum of the density on a bond between two like atoms of a non-metal or metalloid to those atoms.", "The values leave out spin–orbit coupling.", "The remaining notes are on the crystal's structure and ground state.", "Few compounds of Pa have been made, so a missing competing phase is likelier than usual.", "A partly filled 5f shell has several states in r²SCAN, and a calculation can end in one that is up to 0.1 eV per atom above the lowest, with another gap and another ranking of the magnetic orders.", "r²SCAN puts the filled 5f levels of protactinium too high and the empty ones too low, so the real gap may be much wider than r²SCAN's.", "With spin–orbit coupling a gap in r²SCAN is usually too narrow, so it needn't be nearer the real one than the gap without.", "r²SCAN can choose the wrong magnetic order, or give one to a crystal that really has none."], "caution": "The crystal's structure or ground state is in some doubt; see the notes after the results.", "values": {"mean_charges_e": {"Li": 0.91, "Mg": 1.69, "Pa": 2.11, "Se": -1.5}, "mean_basin_volumes_Å3": {"Li": 4.0, "Mg": 6.1, "Pa": 20.8, "Se": 35.6}}, "structure": {"cell": {"a": 6.828, "b": 11.817, "c": 6.856, "beta": 109.53}, "sites": [["Li", "4g", 0, 0.1668, 0], ["Mg", "2c", 0, 0, 0.5], ["Mg", "4h", 0, 0.3357, 0.5], ["Pa", "2b", 0, 0.5, 0], ["Se", "4i", 0.2489, 0, 0.2572], ["Se", "8j", 0.2455, 0.168, 0.7378]], "relaxed_in": "r²SCAN", "starting_structure": "a calculated one from the Alexandria database"}, "ground_state": {"method": "r²SCAN", "program": "our DFT code", "energy_above_hull_meV_per_atom": 1, "magnetic_order": "antiferromagnetic", "kind_of_order_is_decided_in_this_method": false}, "notes_on_the_results": {"notes": ["The remaining notes are on the crystal's structure and ground state.", "The ground state's moments on protactinium are the spins alone, without the orbital moments that spin–orbit coupling brings. The real moments on protactinium, and their order, may be quite different, or they may vanish.", "The magnetic order is undecided, since the lowest states are too close to rank with confidence.", "The gap depends on the order: in r²SCAN and on the same k-points, another state, with a net moment of 1.0 μB per formula unit, has a gap that is 0.09 eV narrower.", "The ground state's band edges weren't searched for again with spin–orbit coupling, so its gap with that may be too wide."]}, "run_times": {"this_property": ["Our DFT code, r²SCAN single point with Bader charges (24 atoms, 96 k-points, spin-polarised): 91 s on 16 vCPUs (Intel Xeon)."]}}